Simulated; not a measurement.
{"formula": "SrIr3Si7", "space_group": "R-3c", "property": "orbital make-up of the electronic states", "method": {"name": "r²SCAN, with Löwdin's projections of the states", "program": "our DFT code", "known_error": "In our tests on 61 crystals, our DFT code and VASP agreed within 0.05 eV on a centre and 1 point on a share nine times in ten, but another choice of orbitals often changes a share by 10 to 60% of itself, and typically moves a centre by 0.1 eV, or by 0.3 for an early metal's d and 0.7 for a metal's p."}, "notes": ["Our DFT code projects the states on free atoms' orbitals, made orthogonal by Löwdin's method, and our own script averages over energy, so counts and shares are approximate.", "A shell's centre is the mean energy of the middle 80% of its filled states, over all its element's atoms, and its marks are the means around their 10% and 90% points. Its count includes its share of the bonds, so a formally empty shell has one too.", "Energies are from the Fermi level, and states are counted down to −12 eV, or −17 for Si 3p. A shell may have gaps between its marks, so its centre is a mean and needn't be a level. Weight in a distant band can pull a mark far out, and the centre too.", "Densities of states are of both spins, and are converged to about 5%, except beside narrow peaks and in dips. Those at the Fermi level are averaged over about 0.1 eV, so beside a steep edge they take in its tail.", "The rest of the states lies in shells that aren't named, such as most elements' outer s, or in no orbital, as between the atoms. Most metals' empty p shells aren't projected on, so their neighbours' counts and shares take in part of that weight.", "The empty d shell of Sr is projected on for the shares, and not for the counts.", "The d shell of Sr is wide enough to take in part of the neighbours' states, so its weight at the Fermi level can be too high.", "These states are calculated without spin–orbit coupling, which would split Ir 5d."], "values": {"filled_shells": {"Ir 5d": {"electrons_per_atom": 8.1, "centre_eV": -3.51, "lower_mark_eV": -6.3, "upper_mark_eV": -1.5}, "Si 3p": {"electrons_per_atom": 2.7, "centre_eV": -4.38, "lower_mark_eV": -9.6, "upper_mark_eV": -0.9}}, "states_at_the_fermi_level_per_eV_per_atom": 0.25, "mean_states_per_eV_per_atom_in_ranges_from_the_fermi_level": {"−1.5 to 0 eV": 0.42, "−0.3 to 0 eV": 0.32, "0 to 0.3 eV": 0.16, "0 to 1.5 eV": 0.092}, "shares_at_the_fermi_level_percent": {"Si 3p": 52, "Ir 5d": 21, "Sr 4d": 7, "the rest": 19}, "states_at_the_fermi_level_per_eV_per_atom_of_its_element": {"Sr 4d": 0.2, "Ir 5d": 0.2, "Si 3p": 0.2}}, "structure": {"cell": {"a": 7.666, "c": 20.2}, "sites": [["Sr", "6b", 0, 0, 0], ["Ir", "18e", 0.3186, 0, 0.25], ["Si", "6a", 0, 0, 0.25], ["Si", "36f", 0.0124, 0.1998, 0.1379]], "relaxed_in": "r²SCAN", "starting_structure": "a calculated one from the Alexandria database"}, "ground_state": {"method": "r²SCAN", "program": "our DFT code", "energy_above_hull_meV_per_atom": 12, "magnetic_order": "none"}, "notes_on_the_results": {"notes": ["Within 1.5 eV of the Fermi level the density of states, per eV and atom and averaged over about 0.1 eV, is highest (0.59) at −1.25 eV. Unaveraged, it is under 0.002, as in a gap or a very light band, from about +0.93 to +1.13 eV."]}, "run_times": {"this_property": ["Our DFT code, r²SCAN single point with density of states, 2 runs (22 atoms, 6×6×6 k-mesh, 11×11×11 k-mesh for the density of states): 35 to 39 s each on 16 vCPUs (AMD EPYC).", "Of these, the runs added for the analysis of the shells (methods run: r²SCAN) used 10 vCPU-minutes.", "Of these, the runs added for the analysis of the Fermi level (methods run: r²SCAN) used 9.3 vCPU-minutes.", "A calculation may also rest on runs that weren't added for it."]}}